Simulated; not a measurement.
{"formula": "MnTiO3", "space_group": "R-3", "property": "the gap and the moments in a hybrid functional", "method": {"name": "a hybrid functional, starting from the crystal as relaxed in r²SCAN+U (U = 1.7 eV on Mn and 1.4 eV on Ti)", "program": "dft", "settings": {"hybrid": "B3LYP"}, "run_in": "B3LYP", "as_run": ["The DFT code calculated the crystal as relaxed in r²SCAN+U, with no atom moved and in its magnetic order, in B3LYP, which has 20% exact exchange at every range, with parameters fitted to molecules."], "in_general": "Bands and any moments are made self-consistent in the hybrid from the ground state's magnetic order, with atoms held and without spin–orbit coupling. The less a crystal screens, the more exact exchange it needs. In our tests against 125 nonmagnetic solids' measured gaps, HSE06 was mostly nearer where PBE0 gave under 5 eV, which averaged 0.5 too wide. PBE0 was nearer above. Beyond 6.5 eV both fell short. The DFT code gives the levels and the moments, and our own scripts find the band edges among them."}, "notes": ["The DFT code calculated the crystal as relaxed in r²SCAN+U, with no atom moved and in its magnetic order, in B3LYP, which has 20% exact exchange at every range, with parameters fitted to molecules."], "structure": {"cell": {"a": 5.143, "c": 14.29}, "sites": [["Mn", "6c", 0, 0, 0.1408], ["Ti", "6c", 0, 0, 0.3525], ["O", "18f", 0.015, 0.3775, 0.9227]], "relaxed_in": "r²SCAN+U (U = 1.7 eV on Mn and 1.4 eV on Ti)", "starting_structure": "a measured one from the Crystallography Open Database"}, "values": {"band_gap_by_B3LYP_in_eV": 3.7}, "notes_on_the_results": {"notes": ["Band gap (B3LYP): 3.70 eV, indirect, from a point near k = (0.43, −0.03, 0.73) to a point near k = (0.09, 0.39, 0.54). The least direct gap is 3.77 eV, at a point near k = (0.08, 0.4, 0.08). r²SCAN+U's own gap is 2.64 eV, and its least direct gap is 2.69 eV. Here k is in the reciprocal axes of the conventional cell.", "Moments in B3LYP: Mn 4.14 (4.15 before) μB, with a net moment of 0.00 μB per formula unit."]}, "run_times": {"this_calculation": ["B3LYP single point with band energies (10 atoms, 4×4×4 k-mesh, bands at 3 k-points, spin-polarised): 47 s on 16 vCPUs (AMD EPYC)."]}}